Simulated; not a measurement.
{"formula": "Y3Sc2Al3O12", "space_group": "Ia-3d", "property": "band gap under pressure", "method": {"name": "r²SCAN, from cells of slightly less and more volume with the shape and atoms relaxed, at 0 K", "program": "dft", "known_error": "In our tests of r²SCAN on nine mostly stiff crystals without moments, the gap's dE/d ln V was on average 1.0 eV from the measured one and its dE/dP 7 meV per GPa, though a soft crystal's error per GPa can be many times that."}, "notes": ["The remaining notes are on the crystal's structure and ground state.", "The gap in r²SCAN is typically 20 to 30% too narrow, by our tests."], "structure": {"cell": {"a": 12.333}, "sites": [["Y", "24c", 0.125, 0, 0.25], ["Sc", "16a", 0, 0, 0], ["Al", "24d", 0.375, 0, 0.25], ["O", "96h", 0.0315, 0.0568, 0.6568]], "relaxed_in": "r²SCAN", "starting_structure": "a calculated one from the Materials Project"}, "values": {"gap_slope_with_pressure_meV_per_GPa": 22.0, "gap_slope_with_log_volume_eV": -3.77, "least_direct_gap_slope_with_log_volume_eV": -3.77, "hydrostatic_bulk_modulus_GPa": 171}, "ground_state": {"method": "r²SCAN", "program": "dft", "energy_above_hull_meV_per_atom": 0, "band_gap_eV": 4.96, "magnetic_order": "none"}, "notes_on_the_results": {"notes": ["With 2% less and more volume (steps of 0.02 in ln V), and the shape and atoms relaxed, the pressure changes by +3.58 and −3.28 GPa, which is a bulk modulus of 171 GPa.", "The r²SCAN gap changes by +74 meV when squeezed and by −77 meV when stretched, so dE/d ln V is −3.77 eV and dE/dP is 22.0 meV per GPa.", "The gap stays direct, so the least direct gap has nearly the same slope."]}, "run_times": {"this_property": ["r²SCAN relaxation in a fixed cell, 3 runs (80 atoms, 4×4×4 k-mesh): from 22 s (1 step) to 46 s (4 steps) on 16 vCPUs (AMD EPYC), summing to 1.8 min.", "r²SCAN single point with band energies, 3 runs (80 atoms, 3×3×3 k-mesh, bands at 16 k-points): 26 to 30 s each on 16 vCPUs (AMD EPYC), summing to 85 s.", "Together these used 51 vCPU-minutes."]}}